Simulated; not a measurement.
{"formula": "La4Al2O9", "space_group": "P2_1/c", "property": "Bader charges", "method": {"name": "r²SCAN, with Bader's analysis of the density", "program": "our DFT code", "known_error": "In our tests on over 100 crystals, our DFT code's and VASP's mean charges of an element differed by 0.01 e in the median, and by about 0.3 e at most, in perchlorates, where our DFT code's match a calculation with all the electrons."}, "notes": ["Sites are numbered by element in the order of the structure's list, and are given only where an element's atoms differ by 0.05 e or more.", "A Bader charge is not an oxidation state: in a salt it's usually smaller, and in an alloy it also counts how the atoms share the space.", "Our own script averages the atoms' charges, and gives any maximum of the density on a bond between two like atoms of a non-metal or metalloid to those atoms.", "The remaining notes are on the crystal's structure and ground state.", "The gap in r²SCAN is typically 20 to 30% too narrow, by our tests."], "values": {"mean_charges_e": {"La": 2.17, "Al": 2.55, "O": -1.53}, "charges_of_unlike_sites_e": {"O1": -1.55, "O2": -1.57, "O3": -1.56, "O4": -1.37, "O5": -1.67, "O6": -1.39, "O7": -1.56, "O8": -1.54, "O9": -1.56}, "mean_basin_volumes_Å3": {"La": 19.1, "Al": 3.6, "O": 16.9}}, "structure": {"cell": {"a": 7.938, "b": 11.044, "c": 11.44, "beta": 109.82}, "sites": [["La", "4e", 0.0852, 0.1286, 0.4266], ["La", "4e", 0.2211, 0.5798, 0.6882], ["La", "4e", 0.2743, 0.0935, 0.7966], ["La", "4e", 0.4137, 0.6234, 0.0827], ["Al", "4e", 0.0292, 0.6939, 0.3707], ["Al", "4e", 0.4057, 0.1954, 0.1246], ["O", "4e", 0.0196, 0.7173, 0.7397], ["O", "4e", 0.052, 0.5421, 0.3336], ["O", "4e", 0.1639, 0.7376, 0.5195], ["O", "4e", 0.1703, 0.5013, 0.1038], ["O", "4e", 0.1867, 0.223, 0.124], ["O", "4e", 0.3151, 0.0007, 0.3939], ["O", "4e", 0.3859, 0.2345, 0.972], ["O", "4e", 0.4737, 0.7103, 0.7518], ["O", "4e", 0.4744, 0.0476, 0.1765]], "relaxed_in": "r²SCAN", "starting_structure": "a calculated one from the Materials Project"}, "ground_state": {"method": "r²SCAN", "program": "our DFT code", "energy_above_hull_meV_per_atom": 15, "magnetic_order": "none"}, "run_times": {"this_property": ["Our DFT code, r²SCAN single point with Bader charges (60 atoms, 48 k-points): 57 s on 16 vCPUs (AMD EPYC)."]}}